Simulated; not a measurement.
{"formula": "ZrCr3", "space_group": "R-3m", "property": "Bader charges", "method": {"name": "r²SCAN, with Bader's analysis of the density", "program": "our DFT code", "known_error": "In our tests on over 100 crystals, our DFT code's and VASP's mean charges of an element differed by 0.01 e in the median, and by about 0.3 e at most, in perchlorates, where our DFT code's match a calculation with all the electrons."}, "notes": ["Sites are numbered by element in the order of the structure's list, and are given only where an element's atoms differ by 0.05 e or more.", "A Bader charge is not an oxidation state: in a salt it's usually smaller, and in an alloy it also counts how the atoms share the space.", "Our own script averages the atoms' charges, and gives any maximum of the density on a bond between two like atoms of a non-metal or metalloid to those atoms.", "Electrons between the atoms, as in an electride, count as an atom's unless the density has a maximum there.", "The remaining notes are on the crystal's structure and ground state.", "r²SCAN puts the magnetic metals Cr, Fe and Co too low in energy beside many of their compounds, so one that has been made can seem unstable, most of all where that element is among its competing phases.", "r²SCAN can give a metal moments that are too large, or that the real one lacks, and can choose the wrong order.", "r²SCAN's large moments on Cr made several metals' volumes over 5% too large in our tests."], "caution": "The crystal's structure or ground state is in some doubt; see the notes after the results.", "structure": {"cell": {"a": 5.442, "c": 22.876}, "sites": [["Zr", "3a", 0, 0, 0], ["Zr", "6c", 0, 0, 0.1424], ["Cr", "3b", 0, 0, 0.5], ["Cr", "6c", 0, 0, 0.3337], ["Cr", "18h", 0.1678, 0.8322, 0.4152]], "relaxed_in": "r²SCAN", "starting_structure": "a guess, made by putting other elements into a known structure and scaling its cell"}, "values": {"mean_charges_e": {"Zr": 1.2, "Cr": -0.4}, "charges_of_unlike_sites_e": {"Zr1": 1.35, "Zr2": 1.12, "Cr1": -0.48, "Cr2": -0.4, "Cr3": -0.39}, "mean_basin_volumes_Å3": {"Zr": 16.7, "Cr": 16.2}}, "ground_state": {"method": "r²SCAN", "program": "our DFT code", "energy_above_hull_meV_per_atom": 230, "magnetic_order": "ferrimagnetic"}, "notes_on_the_results": {"notes": ["The remaining notes are on the crystal's structure and ground state.", "The crystal's relaxation moved far from the starting structure."]}, "run_times": {"this_property": ["Our DFT code, r²SCAN single point with Bader charges (12 atoms, 500 k-points, spin-polarised): 37 s on 16 vCPUs (AMD EPYC)."]}}